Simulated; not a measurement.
{"formula": "AgTa4Se6S2", "space_group": "C2/m", "property": "Bader charges", "method": {"name": "r²SCAN+rVV10, with Bader's analysis of the density", "program": "our DFT code", "known_error": "In our tests on over 100 crystals, our DFT code's and VASP's mean charges of an element differed by 0.01 e in the median, and by about 0.3 e at most, in perchlorates, where our DFT code's match a calculation with all the electrons."}, "notes": ["Sites are numbered by element in the order of the structure's list, and are given only where an element's atoms differ by 0.05 e or more.", "A Bader charge is not an oxidation state: in a salt it's usually smaller, and in an alloy it also counts how the atoms share the space.", "Our own script averages the atoms' charges, and gives any maximum of the density on a bond between two like atoms of a non-metal or metalloid to those atoms.", "Electrons between the atoms, as in an electride, count as an atom's unless the density has a maximum there.", "The values leave out spin–orbit coupling."], "structure": {"cell": {"a": 27.243, "b": 3.444, "c": 5.969, "beta": 102.45}, "sites": [["Ag", "2a", 0, 0, 0], ["Ta", "4i", 0.1352, 0, 0.1591], ["Ta", "4i", 0.3649, 0, 0.3793], ["Se", "4i", 0.069, 0, 0.4164], ["Se", "4i", 0.3051, 0, 0.9716], ["Se", "4i", 0.4255, 0, 0.0932], ["S", "4i", 0.1922, 0, 0.5323]], "relaxed_in": "r²SCAN+rVV10", "starting_structure": "a calculated one, made by putting other elements into a structure from the Materials Project or the Crystallography Open Database and relaxing it with the learned potential PET-OMat"}, "values": {"mean_charges_e": {"Ag": 0.45, "Ta": 1.64, "Se": -0.85, "S": -0.97}, "charges_of_unlike_sites_e": {"Se1": -0.85, "Se2": -0.8, "Se3": -0.89}, "mean_basin_volumes_Å3": {"Ag": 18.9, "Ta": 13.8, "Se": 25.4, "S": 23.7}}, "ground_state": {"method": "r²SCAN+rVV10", "program": "our DFT code", "energy_above_hull_meV_per_atom": 21, "magnetic_order": "none"}, "run_times": {"this_property": ["Our DFT code, r²SCAN+rVV10 single point with Bader charges (13 atoms, 405 k-points): 33 s on 16 vCPUs (AMD EPYC)."]}}